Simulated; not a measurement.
{"formula": "CsNa3PbO4", "space_group": "P-1", "property": "spin–orbit splittings at the band edges", "method": {"name": "r²SCAN with spin–orbit coupling", "program": "dft", "known_error": "In our tests on 11 semiconductors with no atom heavier than tellurium, r²SCAN's split-off energies were typically 5% under the measured ones (in Carrier and Wei, arXiv:cond-mat/0403409), while its gaps are usually too narrow, and its spin splittings have had only one test against measurement (Sakano et al., arXiv:1205.3005)."}, "notes": ["The bands, and so the gap, were made self-consistent with spin–orbit coupling, with no atom moved.", "The crystal has an inversion, which with time reversal keeps every level twofold, so no band's spins are split.", "The remaining notes are on the crystal's structure and ground state.", "The gap in r²SCAN is typically 20 to 30% too narrow, by our tests."], "structure": {"cell": {"a": 6.757, "b": 8.701, "c": 11.625, "alpha": 82.3, "beta": 76.21, "gamma": 79.28}, "sites": [["Cs", "2i", 0.0022, 0.3821, 0.381], ["Cs", "2i", 0.0389, 0.1412, 0.1249], ["Na", "2i", 0.1798, 0.948, 0.3935], ["Na", "2i", 0.1876, 0.4453, 0.8966], ["Na", "2i", 0.195, 0.1806, 0.647], ["Na", "2i", 0.4296, 0.0446, 0.8768], ["Na", "2i", 0.4598, 0.5687, 0.3743], ["Na", "2i", 0.4748, 0.3227, 0.1154], ["Pb", "2i", 0.1735, 0.7058, 0.1481], ["Pb", "2i", 0.4425, 0.7967, 0.6317], ["O", "2i", 0.1358, 0.201, 0.8512], ["O", "2i", 0.1681, 0.7113, 0.3273], ["O", "2i", 0.1804, 0.9403, 0.5922], ["O", "2i", 0.1846, 0.4879, 0.0895], ["O", "2i", 0.3432, 0.6134, 0.7561], ["O", "2i", 0.372, 0.8411, 0.0322], ["O", "2i", 0.3809, 0.334, 0.5051], ["O", "2i", 0.3895, 0.1106, 0.2735]], "relaxed_in": "r²SCAN", "starting_structure": "a measured one from the Crystallography Open Database"}, "values": {"r²SCAN_gap_without_the_coupling_eV": 2.06, "r²SCAN_gap_with_the_coupling_eV": 2.06, "valence_top_at": "Γ", "conduction_bottom_at": "Γ", "valence_spin_splitting_meV": 0, "valence_spin_splitting_coefficient_α_eV_Å": 0, "conduction_spin_splitting_meV": 0, "conduction_spin_splitting_coefficient_α_eV_Å": 0}, "ground_state": {"method": "r²SCAN", "program": "dft", "energy_above_hull_meV_per_atom": 0, "magnetic_order": "none"}, "notes_on_the_results": {"notes": ["Without the coupling, neither edge is a threefold level that lies clear of the other bands, so no split-off energy is given."]}, "run_times": {"this_property": ["r²SCAN+SOC single point with band energies (36 atoms, 18 k-points, with a search for the band edges over many further k-points): 42 s on 16 vCPUs (AMD EPYC)."]}}